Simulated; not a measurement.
{"film": "amorphous In–Ga–Zn oxide (In:Ga:Zn = 4:2:3)", "defect": "an oxygen vacancy", "method": "Plane-wave PAW DFT in VASP 6.6.1, with the potentials In_d, Ga_d_GW, Zn, O and H, at 450 eV, in a periodic amorphous cell of about 72 metal atoms, made self-consistent at the one k-point (¼, ¼, ¼). Each run begins with a rough one in PBEsol, which in a charged cell gives a BRMIX warning, as it starts from neutral atoms. Every run is a single point at a structure that r²SCAN relaxed in our DFT code, in a cell that a learned potential had quenched. A defect's structure is a minimum from a search about one site. It needn't be the lowest there, nor its charge the stable one. The cell has one defect for about 100 O, and a uniform background cancels any charge. Its O are matched to the perfect film's by the least movement, which also names any vacant site, and a distance from the defect is from the nearest of that site and its H. The O K edge is the absorption of X-rays by one O's 1s electron, in the dipole approximation, as the mean of three polarisations. The cell is made self-consistent, without spin, with a whole 1s electron or half of one taken from that O and from the cell, in the meta-GGA r²SCAN or LAK. With that density held, the empty levels are found at four special k-points. A line's energy is its level, plus the cost in total energy of the whole hole in the same functional, plus one constant for each method, which puts crystalline ZnO's highest peak at 537.6 eV, the median of seven published spectra, which span 1.1 eV. Lines are Gaussians, 1 eV wide at half height, and there are no vibrations or excitations of a second electron. Everything is for 528 to 548 eV. The edge is where the cross-section first reaches 0.25 Mb, the mean energy is weighted by it, and a peak is a maximum that stands out by 3% of the highest. An initial-state shift is the depth of r²SCAN's 1s level with no hole, less the mean in the perfect cell. For that, the levels of the half of the atoms that lie furthest from the defect are aligned with the perfect cell's. The O is the hydroxyl's, or at a vacancy the one within 4 Å whose level the vacancy changes most, up or down. It's compared with the O at the same site of the perfect film. A film's spectrum would be the mean over all its O. The initial-state shifts aren't corrected for the charged defect's periodic images or background. In, Ga and Zn count as bonded to O within 2.65, 2.35 and 2.5 Å, and to H within 2.45, 2.2 and 2.25, and H to O within 1.3.", "film's_making": "The film is modelled by 6 cubic, periodic and stoichiometric cells of 168 atoms, with no surface and no hydrogen of their own. A learned potential cooled each from a melt, at 10 K/ps from 1,900 to 700 K, at no pressure. 2 more of this film's cells were dropped for beginning to crystallise. r²SCAN relaxed the cells to zero pressure, though a cube keeps a shear stress of about 1 GPa, and aged them: it put a vacancy (neutral, and +2) or a proton at each O, or a hydride beside each metal atom, relaxed, undid that and relaxed again, and kept any form that was over 0.04 eV lower with no O–O or metal–metal bond. A wider search can still find lower ones. A sputtered or ALD film isn't made so, and its structure may differ.", "known_errors": "At three sites in r²SCAN with a whole hole, a 3×3×3 mesh in place of the four k-points changed the cross-section by 1% on average, and moved the edge and peaks by at most 0.1 eV, though a faint peak can come or go. No larger cell was tried, and no second code has repeated a spectrum.", "lab_check": "Six measured peaks of crystalline β-Ga₂O₃, In₂O₃ and Mg(OH)₂ were compared with our nearest ones. On the scale that we had fixed beforehand, from the highest peaks of ZnO and MgO, r²SCAN's with a whole hole were 1.0 eV off on average, or 30% of the peaks' spacing, which misses our bar of 15%. That matched different peaks of MgO, so after seeing the spectra we set the scale here on ZnO alone. On it the miss is 0.5 eV (15%) with a whole hole in either functional, which is no fresh test. Half a hole does as well on the oxides, but gives no separate first peak in the hydroxide. The heights weren't checked, and we found no measured spectrum of a film like these or of a defect.", "series": "O K edges: oxygen vacancies in amorphous In–Ga–Zn oxide (In:Ga:Zn = 4:2:3)", "cell": {"name": "cell 5, site 72", "atoms_with_no_defect": "In32 Ga16 Zn24 O96", "side_Å": 12.91, "film's_density_g/cm³": 6.04}, "charge": "+2", "metals_about_the_vacant_site_in_the_perfect_film": "In4", "atoms_within_4_Å_of_the_defect_or_described_below,_by_their_numbers_in_this_cell,_xyz_in_Å": "the vacant site: 0.00 0.00 0.00; In 12: 0.48 -2.17 0.39; In 11: -2.43 -0.03 0.35; O 120: 0.96 -1.00 2.07; O 127: -1.84 1.22 -1.20; In 26: 2.33 0.29 1.05; O 116: 0.11 -1.98 -1.67; O 72: -1.58 -1.91 0.78; O 115: -1.58 0.84 2.15; O 90: 1.33 2.01 1.65; O 128: 2.54 -1.44 -0.26; O 80: 0.82 1.57 -2.49; Zn 61: -0.31 2.97 1.20; In 4: -0.96 0.88 -3.12; In 18: -0.53 -0.51 3.40; Zn 54: 2.04 -2.02 -2.16; O 82: 3.33 1.58 -0.26; Ga 46: -2.26 3.03 -1.07; Ga 36: -1.25 -2.65 -2.69", "O": "atom 72", "is": "the most changed O within 4 Å", "neighbours_(and_how_many_O_each_metal_has)": "In at 2.11 Å (5 O), In at 2.11 Å (5 O), In at 2.12 Å (5 O)", "from_the_defect_Å": 2.59, "in_the_perfect_film": "In at 2.07 Å (5 O), In at 2.10 Å (6 O), In at 2.17 Å (6 O)", "moved_from_there_Å": 0.22, "initial-state_shift_in_r²SCAN_eV": -0.03, "of_which_the_change_from_the_perfect_film_eV": 0.37, "absorption_in_the_perfect_film": {"cross-section_in_Mb_at_every_0.5_eV_from_528_eV": {"r²SCAN, whole hole": "0.00 0.00 0.00 0.00 0.02 0.07 0.17 0.39 0.71 0.95 0.93 0.75 0.57 0.46 0.43 0.43 0.50 0.65 0.81 0.85 0.83 0.80 0.77 0.74 0.63 0.51 0.44 0.39 0.35 0.34 0.34 0.35 0.35 0.32 0.29 0.27 0.26 0.29 0.33 0.34 0.36", "r²SCAN, half a hole": "0.00 0.00 0.00 0.02 0.05 0.12 0.25 0.45 0.68 0.88 0.99 0.95 0.72 0.53 0.45 0.47 0.58 0.72 0.85 0.91 0.93 0.96 1.02 0.97 0.82 0.67 0.58 0.51 0.46 0.42 0.43 0.44 0.41 0.36 0.33 0.30 0.31 0.35 0.36 0.38 0.40", "LAK, whole hole": "0.00 0.00 0.00 0.01 0.03 0.08 0.20 0.44 0.76 0.93 0.84 0.69 0.54 0.46 0.43 0.42 0.48 0.63 0.78 0.83 0.80 0.76 0.72 0.69 0.61 0.50 0.44 0.40 0.36 0.34 0.33 0.34 0.35 0.32 0.28 0.27 0.26 0.28 0.33 0.34 0.36"}, "peaks_in_eV_(and_Mb)": {"r²SCAN, whole hole": "532.7 (0.98), 537.4 (0.85)", "r²SCAN, half a hole": "533.2 (1.00), 539.1 (1.02)", "LAK, whole hole": "532.5 (0.93), 537.4 (0.83)"}, "edge_eV": {"r²SCAN, whole hole": 531.21, "r²SCAN, half a hole": 531.0, "LAK, whole hole": 531.14}, "mean_energy_eV": {"r²SCAN, whole hole": 538.2, "r²SCAN, half a hole": 538.33, "LAK, whole hole": 538.19}}, "absorption_with_the_defect": {"cross-section_in_Mb_at_every_0.5_eV_from_528_eV": {"r²SCAN, whole hole": "0.00 0.00 0.00 0.00 0.01 0.03 0.14 0.44 0.90 1.14 0.95 0.71 0.60 0.55 0.49 0.40 0.40 0.52 0.71 0.82 0.74 0.64 0.65 0.70 0.67 0.53 0.47 0.49 0.43 0.38 0.37 0.37 0.34 0.31 0.29 0.27 0.27 0.28 0.32 0.34 0.37", "r²SCAN, half a hole": "0.00 0.00 0.00 0.01 0.03 0.09 0.22 0.48 0.84 1.04 1.01 0.92 0.82 0.71 0.53 0.43 0.49 0.65 0.83 0.87 0.79 0.79 0.86 0.91 0.78 0.65 0.66 0.61 0.52 0.49 0.48 0.44 0.40 0.37 0.33 0.30 0.30 0.33 0.35 0.38 0.45", "LAK, whole hole": "0.00 0.00 0.00 0.00 0.01 0.04 0.19 0.54 0.97 1.09 0.85 0.64 0.56 0.53 0.48 0.40 0.40 0.52 0.69 0.78 0.71 0.61 0.61 0.65 0.64 0.53 0.47 0.49 0.44 0.37 0.36 0.36 0.33 0.30 0.29 0.27 0.26 0.28 0.32 0.34 0.37"}, "peaks_in_eV_(and_Mb)": {"r²SCAN, whole hole": "532.5 (1.14), 537.5 (0.82), 539.6 (0.70)", "r²SCAN, half a hole": "532.6 (1.05), 537.3 (0.87), 539.4 (0.91)", "LAK, whole hole": "532.3 (1.10), 537.5 (0.79), 539.7 (0.66)"}, "edge_eV": {"r²SCAN, whole hole": 531.22, "r²SCAN, half a hole": 531.09, "LAK, whole hole": 531.11}, "mean_energy_eV": {"r²SCAN, whole hole": 538.15, "r²SCAN, half a hole": 538.27, "LAK, whole hole": 538.12}}, "change_from_the_perfect_film_eV": {"edge": {"r²SCAN, whole hole": 0.01, "r²SCAN, half a hole": 0.09, "LAK, whole hole": -0.03}, "mean energy": {"r²SCAN, whole hole": -0.05, "r²SCAN, half a hole": -0.06, "LAK, whole hole": -0.07}}, "run_times": ["r²SCAN ground state, with core levels and field gradients, in VASP, 2 runs (167 to 168 atoms): 657 to 866 s each on 16 vCPUs (AMD EPYC).", "r²SCAN single point with a core hole, and its absorption at that density, in VASP, 2 runs (167 to 168 atoms): 1,905 to 2,726 s each on 16 vCPUs (AMD EPYC, Intel Xeon).", "r²SCAN single point with half a core hole, and its absorption at that density, in VASP, 2 runs (167 to 168 atoms): 1,855 to 2,447 s each on 16 vCPUs (AMD EPYC, Intel Xeon).", "LAK single point with a core hole, and its absorption at that density, in VASP, 2 runs (167 to 168 atoms): 1,702 to 2,315 s each on 16 vCPUs (Intel Xeon).", "LAK ground state, with core levels and field gradients, in VASP, 2 runs (167 to 168 atoms): 850 to 897 s each on 16 vCPUs (AMD EPYC)."]}